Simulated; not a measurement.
{"formula": "CeMn3Cr4O12", "space_group": "Im-3", "property": "relaxed structure and formation energy", "method": {"name": "r²SCAN+U (U = 1 eV on Ce, 1.7 eV on Mn and 1 eV on Cr)", "program": "dft", "known_error": "On oxides and halides of Ce and uranium in our tests, it missed measured formation enthalpies by 0.04 eV per atom on average."}, "notes": ["A learned potential took the relaxation's first steps, and DFT finished it. No distortion of lower symmetry was looked for, except any that an order of spins or orbitals brings, so the crystal may be unstable against one.", "The hull is built from a list of measured and predicted phases of these elements, in the same method. Most of those were relaxed by a learned potential and then loosely by DFT, which in a few left the potential's cell as it was.", "The energies of the metals with a U, and of O₂, F₂ and Cl₂, each have a shift that is fitted to measured formation enthalpies.", "The formation energy is relative to Ce's fitted energy, Mn's fitted energy, Cr's fitted energy and O₂'s fitted energy.", "Our list of phases has no other structure of this formula, so none was compared.", "The electrons with a U may settle in several states, and this is the lowest that a search found in this cell. The moment on Ce is the spin alone, without the orbital moment, which opposes the spin and is usually larger.", "In our tests on oxides, the gap in r²SCAN with a U missed measured ones by 0.5 eV on average, and was about as often too wide as too narrow.", "r²SCAN+U can choose the wrong magnetic order, or give one to a crystal that really has none."], "values": {"formation_energy_eV_per_atom": -2.476, "energy_above_hull_meV_per_atom": 13, "band_gap_eV": 0.53, "gap_is_direct": false, "least_direct_gap_eV": 1.47, "density_g_per_cm3": 5.75, "volume_Å3_per_atom": 10.18, "magnetic_order": "ferrimagnetic", "kind_of_order_is_decided_in_this_method": true, "net_moment_μB_per_formula_unit": 23.0, "dimensions_of_bonding": 3, "is_polar": false, "nearest_neighbours_Å": {"Mn–O": 1.93, "Cr–O": 1.98, "Ce–O": 2.63}, "neighbours": {"Ce": "12 O at 2.63 Å [CeO₁₂ icosahedron]", "Mn": "8 O (4 at 1.93 and 4 at 2.79 Å) [MnO₄ square, angles 85 to 95°; 4 more O at 3.31 Å]", "Cr": "6 O at 1.98 Å [CrO₆ octahedron]", "O": "2 Mn at 1.93 and 2.79 Å, 2 Cr at 1.98 Å and 1 Ce at 2.63 Å"}, "shortest_distances_of_other_pairs_Å": {"Ce–Cr": 3.21, "Mn–Cr": 3.21, "Ce–Mn": 3.71, "Mn–Mn": 3.71, "Cr–Cr": 3.71}, "lowest_mixture_of_other_formulas": [{"formula": "MnCr2O4", "space_group": "Fd-3m", "share_of_atoms": 0.35, "formation_energy_eV_per_atom": -2.337, "structure_is_from": "the Materials Project"}, {"formula": "Mn3CrO6", "space_group": "Ia-3", "share_of_atoms": 0.333, "formation_energy_eV_per_atom": -2.129, "structure_is_from": "our own calculations"}, {"formula": "Cr2O3", "space_group": "R-3c", "share_of_atoms": 0.167, "formation_energy_eV_per_atom": -2.375, "structure_is_from": "the Materials Project"}, {"formula": "CeO2", "space_group": "Fm-3m", "share_of_atoms": 0.15, "formation_energy_eV_per_atom": -3.768, "structure_is_from": "the Materials Project"}], "energy_above_that_mixture_meV_per_atom": 13}, "structure": {"cell": {"a": 7.411}, "sites": [["Ce", "2a", 0, 0, 0], ["Mn", "6b", 0, 0.5, 0.5], ["Cr", "8c", 0.25, 0.25, 0.25], ["O", "24g", 0, 0.1762, 0.3083]], "relaxed_in": "r²SCAN+U (U = 1 eV on Ce, 1.7 eV on Mn and 1 eV on Cr)", "before_relaxation": {"source": "a calculated one from the Open Quantum Materials Database", "space_group": "Im-3", "cell": {"a": 7.442}, "sites": [["Ce", "2a", 0, 0, 0], ["Mn", "6b", 0, 0.5, 0.5], ["Cr", "8c", 0.25, 0.25, 0.25], ["O", "24g", 0, 0.1762, 0.3084]]}}, "notes_on_the_results": {"notes": ["Through its 12 O, Ce shares faces with 8 Cr, edges with 6 Mn, and corners with 12 Mn. Through its 8 O, Mn shares edges with 2 Ce, 4 Mn and 8 Cr, and corners with 4 Ce. Through its 6 O, Cr shares faces with 2 Ce, edges with 6 Mn, and corners with 6 Cr (Cr–O–Cr 139°).", "The relaxed crystal is itself among the listed phases, one from OQMD.", "Occupations of the f and d shells' natural orbitals, out of 1 for each spin, with U = 1 eV on Ce and 1 eV on Cr and 1.7 eV on Mn: Ce, majority 0.97, 0.03 × 3, 0.01 × 3 and minority 0.03 × 3, 0.01 × 4; Mn, majority 1.00 × 3, 0.98, 0.54 and minority 0.25, 0.09, 0.08, 0.05 × 2; Cr, majority 0.98, 0.97 × 2, 0.31 × 2 and minority 0.24 × 2, 0.11, 0.09 × 2.", "The band gap runs from the top of the valence bands at Γ in the minority spin to the bottom of the conduction bands at Γ in the other. The least direct gap within one spin lies at Γ."]}, "run_times": {"relaxation_and_ground_state": ["r²SCAN+U single point, 10 runs (20 atoms, spin-polarised): from 11 s (3×3×3 k-mesh, light settings) to 2.5 min (6×6×6 k-mesh) on 4 vCPUs, summing to 6.0 min.", "r²SCAN+U single point, 25 runs (spin-polarised): from 16 s (20 atoms, 5×5×5 k-mesh, light settings) to 7.7 min (40 atoms, 256 k-points) on 16 vCPUs (AMD EPYC), summing to 21 min.", "r²SCAN+U search for the lowest filling of the orbitals, 2 runs (20 atoms, 3×3×3 k-mesh, spin-polarised, light settings): 14 s to 4.4 min each on 4 vCPUs (AMD EPYC).", "r²SCAN+U relaxation, 4 runs (spin-polarised): from 52 s (20 atoms, 5×5×5 k-mesh, 6 steps) to 11 min (40 atoms, 54 k-points, 6 steps) on 16 vCPUs (AMD EPYC), summing to 17 min.", "r²SCAN+U single point with band energies, 2 runs (20 atoms, 8×8×8 k-mesh, spin-polarised): 41 s (bands at 2 k-points) and 68 s (bands at 43 k-points) on 16 vCPUs (AMD EPYC).", "Together these used 11 vCPU-hours."]}}